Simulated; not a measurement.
{"guest": "Ta", "face": "tetragonal MoSi₂(112)", "about": "Ta in place of Mo, from the face inwards. That bears on whether it gathers at the face of a growing film of MoSi2, or is buried in it. The face was cut from the crystal with a = 3.22, c = 7.87 Å, with Si outermost. Its outer atoms shift off their symmetric places, in patterns that lie within 0.02 eV a cell of one another.", "method": "Plane-wave PAW DFT in VASP 6.6.1, with its usual datasets at 450 eV. rev-vdW-DF2 made the structures, from the proposals of the learned potential PET-MAD. RPBE, BEEF-vdW and r²SCAN+rVV10 are single points on those, with all lengths scaled to each one's own lattice. The face is an ideal one, in a small cell with no other defect, and energies are electronic unless they say otherwise. The slab is Mo20Si48, 10.3 Å thick with its lowest 20 atoms held, in a cell of 0.83 nm² by 24 Å. Its k-mesh is 3×2 shifted for structures and 4×4 shifted for energies, which are extrapolated from a Gaussian smearing of 0.2 eV, and have a dipole correction. The slab's runs have no spin, and each state was tested for a magnet from one start in rev-vdW-DF2. As the clean slab relaxed, an atom moved by 0.34 Å from the ideal cut. Against rev-vdW-DF2's, lengths are +0.5% in RPBE, +0.0% in BEEF-vdW, -0.5% in r²SCAN+rVV10. The guest is counted from solid Ta, and the atom that it replaces from solid Mo, which needn't be in equilibrium with this compound.", "search": "One Mo atom was replaced in each of 3 of its planes. At each site, PET-MAD relaxed 32 starts up to 1.5 Å off the site, and DFT the lowest one or two that stayed within 2.4 Å of it and left the other atoms on theirs. Any structure in which whole planes of the film had slid was set aside, even if lower, since these values are for the unfaulted film. The guest may be lower between the atoms, on top of the face, or where a neighbour has filled the site, none of which is sought here, and nor is any barrier.", "known_errors": ["Our check against measurements, mostly quoted ones, had only lone atoms in pure metals, with no halogen and only two on a lattice site. It added the interstitials' zero-point energies. For the deepest H's energy against the enthalpy of solution in the bulk, in 14 cases (H), rev-vdW-DF2 was off by a mean 0.11 eV (24% of their mean size), and by 21% in the changes between them, which met our mark. The first figure is 42% in RPBE, 52% in BEEF-vdW and 23% in r²SCAN+rVV10. For the face's state against the deepest, beside the enthalpy of segregation, in 15 cases (C, S, Si and H), rev-vdW-DF2 was off by a mean 0.29 eV (23% of their mean size), and by 56% in the changes between them, which missed our mark. The first figure is 25% in RPBE, 25% in BEEF-vdW and 30% in r²SCAN+rVV10. Those on a lattice site were off by 0.70 eV (50%) and 0.75 eV (79%), against measurements that we had marked beforehand as weak.", "In random samples, the differences between a case's states and tops moved by a mean 0.01 eV (1% of their mean size) and at most 0.10 eV, in 174 cases, with two more k-points each way in rev-vdW-DF2. Lone atoms' formation energies then moved by a mean 0.01 eV (1% of their mean size) and at most 0.14 eV, in 171 cases. The Bader charges' grid wasn't tested.", "Our DFT code, a second code with its own datasets, differed on the energies between states and tops by a mean 0.02 eV (1% of their mean size) and at most 0.14 eV, in 122 cases, and in r²SCAN+rVV10 by a mean 0.02 eV (1% of their mean size) and at most 0.15 eV, in 122 cases. It didn't repeat the formation energies.", "On lattice sites, a larger slab moved those differences in rev-vdW-DF2 by a mean 0.11 eV (13% of their mean size) and at most 0.53 eV, in 18 cases, and the formation energies by a mean 0.09 eV (5% of their mean size) and at most 0.59 eV, in 20 cases.", "Between the atoms, a larger slab moved those differences in rev-vdW-DF2 by a mean 0.08 eV (4% of their mean size) and at most 0.37 eV, in 9 cases, and the formation energies by a mean 0.05 eV (4% of their mean size) and at most 0.20 eV, in 9 cases.", "With three times the starts, on the same potential, 1 of 119 states and 1 of 15 tops were new or over 0.05 eV lower."], "sites": [{"site_under_the_outermost_atoms_Å": 1.1, "the_guest_lies": "in the site", "formation_energy_eV": {"rev-vdW-DF2": 0.3, "RPBE": 0.32, "BEEF-vdW": 0.34, "r²SCAN+rVV10": 0.3, "range": "0.04 eV, 13% of their mean size", "signs": "agree"}, "energy_over_that_at_5.0_Å_eV": {"rev-vdW-DF2": -0.21, "RPBE": -0.23, "BEEF-vdW": -0.21, "r²SCAN+rVV10": -0.27, "range": "0.06 eV, 26% of their mean size", "signs": "agree"}, "in_rev-vdW-DF2": {"move_off_the_site_Å": 0.11, "height_over_the_clean_face's_outermost_atoms_Å": -1.03, "nearest_neighbours_Å": {"Si": [2.55, 2.59, 2.61, 2.62, 2.64, 2.65, 2.65, 2.66, 2.71], "Mo": [3.24]}, "bader_charge_e": 0.77, "largest_move_of_a_film_atom_Å": 0.1, "it_and_its_neighbours_Å": "Ta 0.00 0.00 -1.03; Si -0.24 2.29 0.04; Si -0.13 -2.37 0.01; Si 2.30 -1.09 -0.44; Si 2.26 1.20 -1.57; Si -2.30 1.20 -1.56; Si 0.00 0.05 -3.68; Si -2.35 -1.10 -0.46; Si 0.00 -2.24 -2.47; Si 0.00 2.30 -2.46; Mo 2.27 -1.08 -3.07"}}, {"site_under_the_outermost_atoms_Å": 3.1, "the_guest_lies": "in the site", "formation_energy_eV": {"rev-vdW-DF2": 0.45, "RPBE": 0.5, "BEEF-vdW": 0.51, "r²SCAN+rVV10": 0.5, "range": "0.06 eV, 12% of their mean size", "signs": "agree"}, "energy_over_that_at_5.0_Å_eV": {"rev-vdW-DF2": -0.06, "RPBE": -0.05, "BEEF-vdW": -0.05, "r²SCAN+rVV10": -0.07, "range": "0.02 eV, of values near zero", "signs": "agree"}, "in_rev-vdW-DF2": {"move_off_the_site_Å": 0.06, "height_over_the_clean_face's_outermost_atoms_Å": -3.01, "nearest_neighbours_Å": {"Si": [2.63, 2.64, 2.64, 2.65, 2.65, 2.66, 2.67, 2.68, 2.68, 2.71], "Mo": [3.15, 3.16]}, "bader_charge_e": 0.74, "largest_move_of_a_film_atom_Å": 0.14, "it_and_its_neighbours_Å": "Ta 0.00 0.00 -3.01; Si -2.29 -1.17 -2.47; Si -2.28 1.13 -3.70; Si 2.28 1.13 -3.70; Si 2.32 -1.17 -2.48; Si 0.00 2.29 -4.35; Si 0.00 -2.28 -4.37; Si -0.08 0.06 -0.34; Si -0.03 -2.29 -1.62; Si 0.00 -0.02 -5.69; Si -0.02 2.29 -1.55; Mo 2.28 1.10 -1.13; Mo -2.29 1.10 -1.12"}}, {"site_under_the_outermost_atoms_Å": 5.0, "the_guest_lies": "in the site", "formation_energy_eV": {"rev-vdW-DF2": 0.51, "RPBE": 0.55, "BEEF-vdW": 0.56, "r²SCAN+rVV10": 0.58, "range": "0.07 eV, 13% of their mean size", "signs": "agree"}, "in_rev-vdW-DF2": {"move_off_the_site_Å": 0.01, "height_over_the_clean_face's_outermost_atoms_Å": -5.03, "nearest_neighbours_Å": {"Si": [2.59, 2.62, 2.64, 2.64, 2.64, 2.64, 2.65, 2.65, 2.65, 2.66], "Mo": [3.22, 3.22, 3.23, 3.23]}, "bader_charge_e": 0.72, "largest_move_of_a_film_atom_Å": 0.04, "it_and_its_neighbours_Å": "Ta 0.00 0.00 -5.03; Si 0.01 -0.02 -2.44; Si 0.00 0.01 -7.64; Si -2.29 1.14 -5.68; Si -2.28 -1.13 -4.34; Si 2.29 1.14 -5.68; Si 2.29 -1.13 -4.34; Si 0.00 2.28 -3.68; Si 0.00 -2.28 -6.39; Si 0.00 -2.29 -3.68; Si 0.00 2.29 -6.38; Mo -2.28 -1.13 -6.99; Mo 2.28 -1.13 -6.99; Mo 2.28 1.14 -3.05; Mo -2.28 1.14 -3.05"}}], "run_times": ["rev-vdW-DF2 single points on a crystal at several volumes in VASP, 3 runs (1 to 3 atoms): 353 to 444 s each on 16 vCPUs (AMD EPYC).", "RPBE single points on a crystal at several volumes in VASP, 3 runs (1 to 3 atoms): 25 to 72 s each on 16 vCPUs (AMD EPYC).", "BEEF-vdW single points on a crystal at several volumes in VASP, 3 runs (1 to 3 atoms): 386 to 454 s each on 16 vCPUs (AMD EPYC).", "r²SCAN+rVV10 single points on a crystal at several volumes in VASP, 3 runs (1 to 3 atoms): 94 to 568 s each on 16 vCPUs (AMD EPYC).", "a search with the learned potential PET-MAD, 4 runs (68 atoms): 55 to 82 s each on 16 vCPUs (AMD EPYC, Intel Xeon).", "rev-vdW-DF2 relaxation of a slab in VASP, with the learned potential PET-MAD choosing the steps, 7 runs (68 atoms): 451 to 1,238 s each on 16 vCPUs (AMD EPYC, Intel Xeon).", "rev-vdW-DF2 single point on a slab in VASP, with Bader's charges by critic2, 4 runs (68 atoms): 484 to 805 s each on 16 vCPUs (AMD EPYC).", "RPBE, BEEF-vdW and r²SCAN+rVV10 single points on a slab in VASP, 4 runs (68 atoms): 2,379 to 2,698 s each on 16 vCPUs (AMD EPYC, Intel Xeon).", "rev-vdW-DF2 test for spin in VASP, 4 runs (68 atoms): 713 to 1,513 s each on 16 vCPUs (AMD EPYC)."]}